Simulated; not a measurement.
{"material": "amorphous SiO₂/largely crystalline HfO₂ with an oxide layer of 50% Ga and 50% V", "family": "dipole layers between amorphous silica and largely crystalline hafnia", "design": {"dopant": "V", "codopant": "Ga", "share": 50}, "added_cations_1e14_per_cm2": {"Ga": 3.63, "V": 3.63}, "method": "Learned potentials made this structure. NEP89 quenched the two films, and PET-MAD relaxed them, and then, with every mass set to 25 u, melted the middle of the stack at 5000 K, held it at 3200 K for 4.5 ps, cooled it to 1400 K in 9 ps and then to 100 K, and relaxed it. r²SCAN at 500 eV (PAW, Γ point, dipole correction) then relaxed it for up to 12 steps, towards 0.12 eV/Å. Atoms tagged 0 stayed where the potentials put them, and those tagged 2 moved as one body. The undoped stacks' and crystalline oxides' values were calculated beforehand in the DFT code, with the same PAW files. A threshold shift is the vacuum step of a blank, which is the same stack with a layer of HfO₂, less this stack's.", "check_against_measurements": "This method missed its check: for six elements, differences between mean shifts were 0.32 V off, where 0.25 was allowed and predicting no change gives 0.44. That supports a large change's direction, and not its size. The other quantities are unchecked. No measured shift was compared for Ga. No measured shift was compared for V.", "limits": "There is no silicon channel, gate metal or fixed charge, and the layer was put at the interface by hand. The potentials have no explicit long-range electrostatics. PET-MAD's energies favour large dipoles more than r²SCAN's do, so it probably exaggerates differences between layers. The slab's free faces can set its gap. The melt's height is fixed by an assumed volume for each oxide, which the added thickness mostly repeats.", "note": "This is one small glass. Its step scatters from glass to glass by 0.6 to 1.2 V, depending on the layer, so only the mean of many is a prediction. A state's shares are as the DFT code divides it among the atoms, and another division would give other shares.", "zero_of_the_shifts": "The blank only adds HfO₂ to HfO₂, which should shift nothing, yet its vacuum step lies 0.26 ± 0.05 V from that of the stack with no layer, for an unknown cause. So the zero of these shifts is unsure by about that much, and those from the blank were mostly more negative than the measured ones. This layer's mean shift is negative from the blank and positive from the stack with no layer, so the calculation doesn't show which way it moves a threshold.", "threshold_shift_of_all_cells_V": {"mean": -0.063, "standard_error": 0.073, "cells": 124, "mean_from_the_stack_with_no_layer": 0.216}, "r2SCAN": {"vacuum_step_hafnia_less_silica_eV": -1.688, "slab_gap_eV": 2.343, "highest_filled_state_shares": {"O": 0.93, "Si": 0.0, "Hf": 0.07, "Ga": 0.0, "V": 0.0}, "lowest_empty_state_shares": {"O": 0.3, "Si": 0.01, "Hf": 0.03, "Ga": 0.0, "V": 0.66}, "threshold_shift_V": 0.008, "largest_force_left_eV_per_angstrom": 0.091, "dopants": {"Ga": {"effective_coordination_number": 4.4, "oxygen_bond_angstrom": 1.907, "share_of_its_oxygens_on_Si": 0.29, "share_of_its_oxygens_on_Hf": 0.71}, "V": {"effective_coordination_number": 3.74, "oxygen_bond_angstrom": 1.706, "share_of_its_oxygens_on_Si": 0.38, "share_of_its_oxygens_on_Hf": 0.38}}, "Si_O_Si_bridges": 40, "oxygens_on_one_Si": 16, "O_O_bonds": 0}, "structure_from_the_learned_potentials": {"cell_angstrom": [10.5, 10.5, 30.0], "elements": "O O Si O O Si O Si Si O O O Si O O O O O O O O O O Si O O O O O Si Si O Si Si O O O O Si O O O O Si Si O Si Si Si O O Si Si O Si O O O Si O O O Si O Si O O Si O O O Si O O Hf O O O Hf O Hf O O O O O O Hf O O Hf O O O O O Hf O Hf O Hf O Hf O Hf Hf O Hf Hf Hf O Hf O O Hf O O Hf O Hf O Hf O O O O O O O O Hf Hf O Hf O O O O Hf O Hf O O O O O O Ga O O V O Ga O O O V V Ga V O O O O O Ga O O", "tags": "101110010000011110111100011001100101111000100010100000101101001000011010121221211211122112111121122211222212222121212122112212211112111222211212111111111111111111111111", "positions_angstrom": [[6.652, 7.169, 11.56], [4.267, 9.809, 9.079], [2.19, 0.677, 12.323], [1.749, 2.715, 16.586], [0.777, 1.296, 12.816], [1.011, 0.326, 7.032], [6.202, 9.382, 7.159], [9.354, 7.174, 15.656], [4.406, 6.244, 7.5], [1.91, 1.123, 5.93], [3.037, 5.492, 7.891], [6.726, 3.792, 5.471], [10.164, 8.204, 6.919], [0.934, 6.189, 10.354], [1.642, 2.075, 19.149], [2.197, 8.626, 10.348], [9.764, 4.078, 10.884], [7.624, 4.59, 7.889], [4.338, 5.66, 12.096], [6.356, 0.223, 13.588], [3.355, 1.508, 13.071], [2.479, 0.688, 10.706], [8.337, 10.475, 8.149], [10.288, 6.881, 9.46], [7.386, 8.302, 9.198], [1.668, 3.832, 9.555], [9.546, 5.71, 14.922], [5.408, 3.419, 7.753], [9.9, 5.67, 8.455], [2.654, 8.32, 11.891], [5.2, 7.052, 12.264], [10.489, 1.35, 7.737], [3.357, 1.663, 6.457], [0.838, 4.592, 10.717], [8.288, 2.269, 6.817], [8.002, 2.293, 11.881], [10.398, 0.232, 15.232], [7.903, 9.541, 11.436], [7.77, 8.066, 10.74], [9.252, 4.658, 5.967], [2.946, 2.609, 7.738], [0.332, 9.541, 6.306], [2.218, 6.986, 12.71], [2.288, 4.052, 8.066], [7.985, 3.82, 6.499], [8.599, 2.178, 9.453], [8.345, 3.249, 10.618], [4.647, 9.438, 7.538], [2.722, 10.0, 9.612], [0.233, 6.815, 6.284], [1.908, 10.267, 8.256], [6.268, 4.406, 8.742], [8.918, 1.454, 8.056], [4.84, 5.424, 6.135], [0.745, 2.436, 17.85], [10.433, 8.205, 8.533], [3.026, 4.835, 14.285], [6.922, 4.031, 10.203], [7.622, 9.087, 7.812], [9.161, 7.239, 10.614], [4.16, 0.255, 6.685], [5.475, 5.844, 8.709], [10.14, 1.249, 13.977], [4.175, 7.852, 7.291], [10.364, 5.351, 6.922], [8.543, 8.26, 6.76], [1.026, 4.237, 7.065], [2.834, 5.457, 12.795], [1.765, 4.473, 12.053], [4.233, 2.712, 5.541], [8.797, 0.512, 13.44], [5.255, 3.833, 6.156], [5.984, 0.862, 11.085], [6.776, 0.761, 24.469], [6.531, 2.33, 20.108], [6.779, 4.26, 24.479], [1.524, 0.758, 24.469], [5.497, 0.69, 20.923], [2.82, 9.501, 24.1], [3.618, 7.586, 16.28], [7.13, 6.534, 20.499], [9.546, 2.508, 22.71], [2.927, 0.274, 20.541], [3.062, 4.453, 20.513], [1.169, 9.449, 18.146], [9.217, 7.76, 24.521], [6.824, 6.007, 22.517], [3.334, 3.509, 15.712], [6.001, 4.462, 20.614], [6.821, 9.51, 22.512], [1.782, 6.135, 20.297], [8.579, 3.068, 20.172], [4.639, 4.132, 17.024], [5.466, 7.807, 20.929], [6.825, 2.517, 22.515], [7.689, 0.622, 19.564], [6.819, 8.004, 17.71], [1.572, 6.004, 22.517], [2.823, 2.504, 24.103], [6.776, 7.762, 24.47], [4.536, 9.423, 20.128], [8.619, 5.611, 19.474], [8.072, 9.507, 24.095], [4.292, 9.503, 22.71], [0.158, 0.758, 22.995], [8.073, 2.506, 24.099], [8.863, 3.745, 16.697], [8.073, 6.007, 24.102], [2.821, 6.002, 24.104], [0.158, 7.757, 22.996], [3.966, 7.754, 24.527], [1.309, 9.567, 20.251], [3.971, 4.253, 24.529], [3.953, 9.744, 14.722], [5.407, 7.755, 22.999], [0.576, 7.805, 20.94], [4.295, 6.005, 22.716], [4.626, 4.806, 18.978], [1.524, 7.754, 24.472], [0.161, 4.258, 23.0], [4.55, 2.672, 19.452], [8.362, 9.577, 20.826], [9.217, 0.755, 24.52], [9.544, 9.508, 22.704], [8.221, 6.956, 16.781], [3.965, 0.749, 24.522], [1.575, 2.514, 22.516], [0.085, 3.858, 18.27], [6.004, 6.366, 18.648], [0.328, 4.574, 20.847], [1.941, 7.556, 17.654], [5.412, 4.257, 23.003], [10.086, 1.292, 17.665], [2.924, 2.395, 20.549], [6.219, 8.852, 15.836], [4.297, 2.507, 22.716], [1.571, 9.505, 22.513], [9.22, 4.256, 24.523], [5.406, 0.755, 22.997], [8.33, 7.729, 21.548], [7.922, 10.043, 14.984], [1.528, 4.257, 24.478], [7.807, 8.349, 19.34], [9.545, 6.007, 22.713], [2.831, 8.186, 19.705], [2.162, 9.598, 12.746], [4.284, 8.285, 11.749], [8.153, 1.075, 17.794], [7.39, 1.235, 16.057], [8.516, 9.733, 17.06], [4.685, 8.325, 15.196], [9.807, 2.796, 14.369], [4.686, 0.824, 14.047], [8.786, 8.294, 14.626], [4.755, 2.136, 15.352], [5.309, 9.304, 18.405], [8.805, 4.072, 15.157], [9.586, 4.268, 19.636], [10.387, 9.862, 16.866], [7.253, 0.63, 11.993], [0.276, 7.854, 16.283], [10.185, 0.136, 20.735], [3.107, 6.006, 18.532], [7.077, 3.895, 14.948], [5.23, 7.276, 13.898], [6.341, 2.805, 16.291], [6.838, 2.602, 18.101], [0.708, 6.507, 18.691]]}, "structure_after_r2SCAN": {"cell_angstrom": [10.5, 10.5, 30.0], "elements": "O O Si O O Si O Si Si O O O Si O O O O O O O O O O Si O O O O O Si Si O Si Si O O O O Si O O O O Si Si O Si Si Si O O Si Si O Si O O O Si O O O Si O Si O O Si O O O Si O O Hf O O O Hf O Hf O O O O O O Hf O O Hf O O O O O Hf O Hf O Hf O Hf O Hf Hf O Hf Hf Hf O Hf O O Hf O O Hf O Hf O Hf O O O O O O O O Hf Hf O Hf O O O O Hf O Hf O O O O O O Ga O O V O Ga O O O V V Ga V O O O O O Ga O O", "tags": "101110010000011110111100011001100101111000100010100000101101001000011010121221211211122112111121122211222212222121212122112212211112111222211212111111111111111111111111", "positions_angstrom": [[6.73, 7.168, 11.518], [4.267, 9.809, 9.079], [2.511, 0.768, 12.3], [2.349, 2.745, 16.53], [1.145, 1.489, 12.75], [1.011, 0.326, 7.032], [6.202, 9.382, 7.159], [9.938, 7.329, 15.573], [4.406, 6.244, 7.5], [1.91, 1.123, 5.93], [3.037, 5.492, 7.891], [6.726, 3.792, 5.471], [10.164, 8.204, 6.919], [0.976, 6.218, 10.324], [2.25, 2.206, 19.111], [2.206, 8.701, 10.412], [9.817, 4.111, 10.858], [7.624, 4.59, 7.889], [4.409, 5.707, 12.065], [6.716, 0.283, 13.59], [3.738, 1.546, 13.004], [2.658, 0.751, 10.674], [8.337, 10.475, 8.149], [10.288, 6.881, 9.46], [7.386, 8.302, 9.198], [1.71, 3.844, 9.571], [10.133, 5.86, 14.856], [5.408, 3.419, 7.753], [9.9, 5.67, 8.455], [2.761, 8.398, 11.922], [5.288, 7.082, 12.22], [10.489, 1.35, 7.737], [3.357, 1.663, 6.457], [0.897, 4.632, 10.724], [8.288, 2.269, 6.817], [8.073, 2.371, 11.89], [10.723, 0.403, 15.134], [8.058, 9.533, 11.43], [7.83, 8.081, 10.725], [9.252, 4.658, 5.967], [2.946, 2.609, 7.738], [0.332, 9.541, 6.306], [2.316, 7.064, 12.738], [2.288, 4.052, 8.066], [7.985, 3.82, 6.499], [8.599, 2.178, 9.453], [8.39, 3.293, 10.599], [4.647, 9.438, 7.538], [2.742, 10.03, 9.61], [0.233, 6.815, 6.284], [1.908, 10.267, 8.256], [6.268, 4.406, 8.742], [8.918, 1.454, 8.056], [4.84, 5.424, 6.135], [1.347, 2.538, 17.806], [10.433, 8.205, 8.533], [3.213, 4.928, 14.279], [6.948, 4.047, 10.196], [7.622, 9.087, 7.812], [9.19, 7.218, 10.616], [4.16, 0.255, 6.685], [5.475, 5.844, 8.709], [10.476, 1.402, 13.856], [4.175, 7.852, 7.291], [10.364, 5.351, 6.922], [8.543, 8.26, 6.76], [1.026, 4.237, 7.065], [2.92, 5.529, 12.794], [1.835, 4.557, 12.063], [4.233, 2.712, 5.541], [9.18, 0.607, 13.283], [5.255, 3.833, 6.156], [6.14, 0.829, 11.094], [7.498, 0.96, 24.388], [7.188, 2.517, 20.02], [7.501, 4.46, 24.398], [2.247, 0.958, 24.389], [6.211, 0.868, 20.842], [3.542, 9.701, 24.02], [4.191, 7.673, 16.309], [7.809, 6.724, 20.411], [10.268, 2.708, 22.629], [3.632, 0.482, 20.491], [3.732, 4.625, 20.471], [1.698, 9.631, 18.073], [9.939, 7.96, 24.441], [7.546, 6.207, 22.436], [3.837, 3.66, 15.661], [6.67, 4.658, 20.549], [7.543, 9.71, 22.431], [2.421, 6.284, 20.234], [9.246, 3.278, 20.071], [5.154, 4.289, 16.965], [6.159, 8.021, 20.844], [7.547, 2.716, 22.434], [8.372, 0.824, 19.478], [7.451, 8.183, 17.634], [2.295, 6.204, 22.436], [3.545, 2.704, 24.022], [7.499, 7.961, 24.39], [5.224, 9.626, 20.024], [9.286, 5.809, 19.364], [8.794, 9.707, 24.015], [5.015, 9.703, 22.629], [0.881, 0.958, 22.915], [8.795, 2.706, 24.019], [9.48, 3.854, 16.623], [8.795, 6.207, 24.022], [3.543, 6.202, 24.024], [0.88, 7.957, 22.916], [4.688, 7.954, 24.446], [2.003, 9.801, 20.161], [4.693, 4.452, 24.448], [4.373, 9.856, 14.788], [6.129, 7.954, 22.919], [1.318, 8.016, 20.862], [5.017, 6.204, 22.636], [5.261, 4.995, 18.916], [2.246, 7.954, 24.392], [0.884, 4.457, 22.919], [5.204, 2.854, 19.409], [9.045, 9.764, 20.745], [9.939, 0.954, 24.44], [10.266, 9.708, 22.623], [8.837, 7.102, 16.727], [4.687, 0.949, 24.442], [2.297, 2.714, 22.435], [0.749, 4.007, 18.171], [6.632, 6.542, 18.576], [0.996, 4.747, 20.759], [2.51, 7.75, 17.616], [6.134, 4.456, 22.923], [10.667, 1.428, 17.598], [3.568, 2.584, 20.488], [6.753, 8.879, 15.706], [5.02, 2.707, 22.635], [2.293, 9.705, 22.432], [9.943, 4.455, 24.442], [6.129, 0.954, 22.916], [9.047, 7.918, 21.448], [8.416, 10.151, 14.897], [2.25, 4.457, 24.397], [8.443, 8.536, 19.263], [10.267, 6.207, 22.632], [3.504, 8.47, 19.506], [2.413, 9.711, 12.795], [4.38, 8.317, 11.711], [8.722, 1.25, 17.681], [7.879, 1.368, 15.975], [9.034, 9.883, 16.976], [5.16, 8.429, 15.168], [10.14, 2.951, 14.219], [5.051, 0.918, 14.038], [9.332, 8.431, 14.546], [5.244, 2.308, 15.241], [6.001, 9.554, 18.304], [9.313, 4.26, 15.109], [10.254, 4.467, 19.529], [10.914, 10.005, 16.766], [7.451, 0.66, 11.953], [0.846, 8.045, 16.199], [10.877, 0.34, 20.662], [3.722, 6.195, 18.532], [7.576, 4.133, 14.979], [5.448, 7.336, 13.84], [6.844, 2.943, 16.221], [7.428, 2.794, 18.011], [1.316, 6.668, 18.642]]}, "run_times": ["melt and quench of 2 cells with the learned potential PET-MAD, 64 runs (168 atoms): 2,579 to 6,578 s each on 4 vCPUs (AMD EPYC, Intel Xeon).", "r²SCAN relaxation, 128 runs (168 atoms): 126 to 1,663 s each on 16 vCPUs (AMD EPYC, Intel Xeon).", "HSE06 single point, 4 runs (168 atoms): 616 to 1,709 s each on 16 vCPUs (AMD EPYC, Intel Xeon)."]}